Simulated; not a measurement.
{"material": "amorphous Ge₂₂In₁₄S₅₈Se₆", "family": "infrared chalcogenide glasses", "design": {"base": "S", "second": "Se", "second_percent": 6, "third": "Ge", "third_percent": 22, "fourth": "In", "fourth_percent": 14}, "nominal_atomic_percent": {"Ge": 22.0, "In": 14.0, "S": 58.0, "Se": 6.0}, "method": "One cell of this glass, which learned potentials quenched from the melt and DFT then relaxed. One cell's values scatter about the glass's. The melts were cooled under a load, which was chosen to bring six trial glasses near their measured densities. So fast a quench leaves more disorder than a real glass has, and the composition may really crystallise or unmix. VASP then calculated the cells in r²SCAN+rVV10 at one k-point, without spin. A cell counts as relaxed if no force is over 0.15 eV/Å. A learned potential proposes how the ions follow a strain or a field, and directions in which it slides are pinned. That can leave one cell's modulus a fifth too high. The moduli are Voigt's averages, an upper bound. Neighbours are counted within 0.4 Å of the sum of their covalent radii but not across four-membered rings, and their means are over the atoms. The mean bond length averages each kind of bond's median. The formation energy is from the elements' crystals and molecules, whose runs had their own cutoff and k-meshes, with no correction. The electrons' responses are plain r²SCAN's. The spectrum is of independent electrons on a finer mesh, with the empty bands raised by HSE06's shift. Tauc's line is fitted where α is 100,000 to 400,000 per cm. The index is at 1550 nm, from that spectrum alone. The index leaves out the defects' absorption, below the Tauc gap or under 0.25 eV in r²SCAN. A nearly gapless cell's index can be a fifth from the others'.", "check_against_measurements": {"summary": "Against measurements on chalcogenide films and glasses, this method's mean error, and its root-mean-square error in a change, were: density 3% low and 4% (32 cases, and 1 with no value); Young's modulus 14% low and 20% (32 cases); index 7% high and 11% (18 cases); dielectric constant κ 4% high and 24% (8 cases, and 2 with no value); Tauc gap 22% low and 29% (27 cases). Over amorphous materials of all sorts, they were 1% high and 2% for 50 bond lengths, and 1% high and 13% for 53 coordination numbers. Between like materials the Tauc gap did no better than predicting no change. There were too few cases to judge dielectric constant κ. No formation energy or thermal conductivity was compared.", "properties": {"density": {"bar": "met", "least_change_taken_as_resolved": "10%"}, "Young's modulus": {"bar": "missed, with an error in a change of 20%, against a bar of 13% and 44% for predicting no change", "least_change_taken_as_resolved": "22%"}, "refractive index": {"bar": "missed, with an error in a change of 11%, against a bar of 3.5% and 22% for predicting no change", "least_change_taken_as_resolved": "13%"}, "mean bond length": {"bar": "missed, with an error in a change of 2.7% among films, against a bar of 2% and 22% for predicting no change", "least_change_taken_as_resolved": "4%"}, "mean coordination number": {"bar": "missed, with an error in a change of 13% (15% among films), against a bar of 10% and 69% for predicting no change", "least_change_taken_as_resolved": "17%"}}, "failed": {"Tauc gap, between like materials": "an error in a change of 29%, against a bar of 9% and 24% for predicting no change"}}, "atoms_in_the_cell": {"Ge": 22, "In": 14, "S": 58, "Se": 6}, "density_g_per_cm3": 3.528, "youngs_modulus_gpa": 27.472, "mean_coordination": 2.96, "mean_bond_length_angstrom": 2.384, "formation_energy_ev_per_atom": -0.39, "static_dielectric_constant": 10.691, "refractive_index": 2.288, "tauc_gap_ev": 2.288, "bulk_modulus_gpa": 20.078, "shear_modulus_gpa": 10.799, "electronic_dielectric_constant": 5.336, "hse06_gap_between_levels_at_gamma_ev": 1.749, "failures": [], "structure_from_the_learned_potential": {"cubic_cell_side_angstrom": 13.703, "positions_angstrom": {"Ge": [[8.082, 9.814, 3.883], [1.61, 6.54, 8.604], [2.809, 6.872, 3.21], [11.222, 2.337, 5.904], [3.343, 10.743, 12.94], [4.978, 8.892, 0.721], [7.893, 3.574, 5.073], [9.572, 13.106, 6.753], [1.639, 0.516, 6.804], [10.945, 11.356, 11.52], [13.503, 5.366, 10.599], [4.199, 8.901, 7.752], [10.565, 10.831, 1.302], [12.767, 12.491, 8.529], [5.011, 3.278, 10.301], [8.497, 2.794, 1.291], [1.965, 11.353, 6.967], [7.419, 1.358, 12.264], [7.26, 10.523, 7.307], [4.242, 0.008, 11.634], [4.922, 4.251, 2.988], [1.504, 13.385, 0.066]], "In": [[4.481, 3.016, 6.088], [9.703, 7.0, 5.077], [13.458, 2.394, 12.918], [11.801, 12.659, 4.509], [12.222, 8.163, 3.183], [8.696, 7.031, 1.591], [6.768, 5.814, 12.073], [11.723, 8.034, 12.179], [10.29, 3.904, 12.127], [1.838, 2.583, 2.273], [8.679, 8.636, 10.143], [13.59, 5.289, 1.141], [6.579, 6.194, 8.046], [13.526, 5.286, 5.593]], "S": [[3.459, 8.515, 12.817], [11.402, 11.693, 6.897], [1.649, 3.776, 0.053], [6.569, 10.795, 5.193], [12.281, 7.448, 5.611], [4.792, 4.412, 8.397], [11.258, 13.05, 10.097], [12.338, 10.922, 2.724], [7.958, 12.503, 8.11], [10.714, 8.637, 0.742], [0.373, 0.261, 11.964], [12.093, 3.973, 7.062], [2.088, 2.592, 6.355], [12.322, 3.473, 10.676], [13.66, 0.786, 8.248], [10.63, 6.081, 2.906], [4.734, 4.464, 12.092], [2.983, 8.114, 9.449], [11.144, 12.362, 13.539], [6.723, 1.982, 6.006], [9.818, 2.929, 4.246], [13.11, 6.88, 9.013], [0.304, 4.194, 3.395], [6.472, 7.46, 10.199], [5.454, 7.66, 6.486], [9.31, 13.01, 4.597], [6.889, 7.876, 13.681], [12.652, 1.263, 4.623], [6.442, 13.233, 11.481], [4.002, 5.569, 1.518], [0.522, 10.795, 8.6], [3.598, 1.582, 10.14], [5.458, 10.52, 8.648], [8.557, 4.962, 13.699], [8.885, 10.563, 11.62], [10.104, 1.384, 7.59], [5.274, 11.076, 0.298], [7.414, 7.67, 3.645], [9.58, 1.453, 12.493], [7.222, 4.264, 2.964], [6.461, 2.062, 0.376], [3.312, 13.002, 7.656], [0.47, 0.579, 1.808], [4.723, 5.185, 4.937], [1.513, 11.197, 0.409], [0.546, 7.608, 1.838], [3.259, 11.828, 10.971], [11.733, 3.605, 0.555], [3.62, 0.492, 0.005], [8.784, 8.938, 7.696], [12.623, 10.013, 11.17], [13.665, 6.55, 12.488], [7.184, 2.42, 10.141], [2.859, 9.578, 6.096], [8.481, 5.27, 6.535], [10.127, 6.743, 10.877], [10.059, 9.472, 4.73], [1.818, 4.761, 9.97]], "Se": [[4.132, 8.934, 2.884], [8.352, 4.321, 10.164], [1.106, 12.561, 5.121], [2.123, 6.082, 6.409], [8.285, 11.138, 1.886], [4.199, 2.011, 3.112]]}}, "structure_relaxed_by_dft": {"cubic_cell_side_angstrom": 13.763, "positions_angstrom": {"Ge": [[8.142, 9.839, 3.924], [1.61, 6.585, 8.628], [2.839, 6.91, 3.236], [11.254, 2.36, 5.953], [3.374, 10.8, 12.984], [5.026, 8.934, 0.698], [7.915, 3.588, 5.098], [9.621, 13.16, 6.791], [1.607, 0.531, 6.837], [10.999, 11.4, 11.586], [13.565, 5.387, 10.64], [4.217, 8.946, 7.769], [10.626, 10.871, 1.328], [12.824, 12.54, 8.585], [5.027, 3.295, 10.333], [8.533, 2.813, 1.285], [1.965, 11.421, 6.993], [7.457, 1.368, 12.3], [7.284, 10.576, 7.333], [4.266, 0.016, 11.688], [4.94, 4.288, 3.002], [1.519, 13.447, 0.054]], "In": [[4.465, 2.991, 6.06], [9.744, 7.011, 5.093], [13.524, 2.414, 12.971], [11.888, 12.707, 4.56], [12.268, 8.169, 3.192], [8.746, 7.065, 1.595], [6.813, 5.841, 12.107], [11.761, 8.055, 12.231], [10.338, 3.917, 12.193], [1.854, 2.588, 2.28], [8.699, 8.682, 10.174], [13.666, 5.315, 1.151], [6.584, 6.201, 8.082], [13.584, 5.298, 5.628]], "S": [[3.484, 8.563, 12.863], [11.45, 11.732, 6.958], [1.684, 3.795, 0.056], [6.61, 10.842, 5.212], [12.324, 7.479, 5.638], [4.78, 4.406, 8.413], [11.329, 13.108, 10.168], [12.399, 10.948, 2.75], [7.993, 12.554, 8.148], [10.783, 8.666, 0.778], [0.392, 0.258, 12.006], [12.108, 4.004, 7.118], [2.044, 2.616, 6.393], [12.392, 3.483, 10.726], [13.69, 0.796, 8.291], [10.686, 6.081, 2.916], [4.751, 4.484, 12.126], [2.984, 8.171, 9.466], [11.184, 12.411, 13.615], [6.751, 1.992, 6.047], [9.849, 2.94, 4.281], [13.164, 6.913, 9.059], [0.279, 4.193, 3.411], [6.474, 7.501, 10.233], [5.456, 7.69, 6.5], [9.372, 13.055, 4.632], [6.944, 7.934, 13.718], [12.695, 1.295, 4.672], [6.467, 13.289, 11.546], [4.011, 5.606, 1.528], [0.532, 10.839, 8.632], [3.631, 1.574, 10.173], [5.472, 10.576, 8.672], [8.593, 4.983, 0.014], [8.936, 10.608, 11.696], [10.138, 1.387, 7.637], [5.309, 11.128, 0.284], [7.462, 7.696, 3.678], [9.624, 1.439, 12.519], [7.245, 4.266, 2.967], [6.488, 2.135, 0.331], [3.299, 13.087, 7.682], [0.473, 0.566, 1.807], [4.764, 5.206, 4.964], [1.531, 11.246, 0.382], [0.57, 7.654, 1.854], [3.278, 11.894, 11.012], [11.78, 3.612, 0.564], [3.645, 0.491, 0.011], [8.804, 8.979, 7.703], [12.678, 10.057, 11.224], [13.72, 6.564, 12.542], [7.205, 2.436, 10.17], [2.919, 9.688, 6.093], [8.509, 5.267, 6.569], [10.133, 6.761, 10.941], [10.127, 9.504, 4.765], [1.835, 4.813, 10.011]], "Se": [[4.192, 8.958, 2.871], [8.378, 4.331, 10.221], [1.077, 12.621, 5.138], [2.126, 6.137, 6.437], [8.34, 11.157, 1.923], [4.231, 2.032, 3.156]]}}, "run_times": ["melt and quench on a learned NEP in LAMMPS, and an anneal on PET-MAD-S 1.6, 6 runs (100 atoms): 840 to 1,149 s each on 4 vCPUs (Intel Xeon).", "r²SCAN+rVV10 relaxation in VASP, 6 runs (100 atoms): 247 to 1,306 s each on 16 vCPUs (AMD EPYC, Intel Xeon).", "r²SCAN response to a field in VASP, 4 runs (100 atoms): 1,558 to 1,965 s each on 16 vCPUs (AMD EPYC, Intel Xeon).", "r²SCAN+rVV10 force constants in VASP, 4 runs (100 atoms): 613 to 1,345 s each on 16 vCPUs (AMD EPYC, Intel Xeon).", "r²SCAN+rVV10 elastic constants in VASP, 6 runs (100 atoms): 723 to 2,601 s each on 16 vCPUs (AMD EPYC, Intel Xeon).", "HSE06 levels in VASP, 4 runs (100 atoms): 135 to 199 s each on 16 vCPUs (AMD EPYC, Intel Xeon).", "r²SCAN optical spectrum in VASP, 4 runs (100 atoms): 412 to 691 s each on 16 vCPUs (AMD EPYC, Intel Xeon)."]}